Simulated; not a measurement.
{"formula": "Y3CuO6", "space_group": "P-1", "property": "point defect", "of": {"defect": "Cu on Y's site", "site": ["Y", "2i", 0.3908, 0.468, 0.73]}, "method": {"name": "HSE06 supercell at one k-point, with the atoms held where r²SCAN left them after a search in PBEsol, and corrected for its size", "program": "VASP 6.6.1, with our DFT code for the band gap and the permittivities, and pydefect 0.10.1 for the correction", "known_error": "This sort of defect wasn't checked systematically, but donors' levels deeper than 0.1 eV were 0.3 eV from measured ones on average, and anion vacancies' 0.5 eV."}, "notes": ["VASP then ran HSE06 on five of the defect's structures and on the perfect cell, with the atoms held. Those are the states that were stable in r²SCAN or might become so, with any other spin that lay lowest in PBEsol but that neither of the two could hold, and the hybrid hasn't tested any other charge. The valence-band top is the perfect cell's highest level, moved by r²SCAN's step from its k-point to the true top, and the gap of 2.3 eV is HSE06's by our DFT code.", "Where Cu has a partly filled d or f shell, its levels are less sure, since its structures and spins come from semilocal functionals, and a hybrid too can misplace such a shell.", "Each charge's spin was chosen at a k-point that splits degenerate levels, and in PBEsol unless another came close there, so a higher one may be the true one. An electron that might trap itself beside it wasn't sought. Only the nearest neighbours are listed, so longer bonds may be left out.", "The remaining notes are on the crystal's structure and ground state.", "In our tests on oxides and fluorides of Cu or Ag that is beyond divalent, the gap in r²SCAN was typically 45 to 65% narrower than HSE06's, which may itself be too wide."], "caution": "Some of these results are doubtful; see the notes after them.", "values": {"host_band_gap_eV": 2.26, "stable_charges": null, "transition_levels": [{"charges": "+2/+1", "above_valence_band_eV": null, "below_conduction_band_eV": null}, {"charges": "+1/0", "above_valence_band_eV": null, "below_conduction_band_eV": null}, {"charges": "0/-1", "above_valence_band_eV": 1.21, "below_conduction_band_eV": 1.05}]}, "structure": {"cell": {"a": 3.579, "b": 5.394, "c": 6.826, "alpha": 91.11, "beta": 102.29, "gamma": 91.53}, "sites": [["Y", "1a", 0, 0, 0], ["Y", "2i", 0.3908, 0.468, 0.73], ["Cu", "1b", 0, 0, 0.5], ["O", "2i", 0.1236, 0.8049, 0.302], ["O", "2i", 0.1499, 0.2904, 0.388], ["O", "2i", 0.4798, 0.7428, 0.9788]], "relaxed_in": "r²SCAN", "starting_structure": "a calculated one from the Open Quantum Materials Database"}, "ground_state": {"method": "r²SCAN", "program": "our DFT code", "energy_above_hull_meV_per_atom": 20, "magnetic_order": "none"}, "notes_on_the_results": {"notes": ["Charges from +4 to −2 were calculated, in a supercell of 60 atoms whose images lie 9.9 Å apart. There, at one mean-value k-point, away from Γ, VASP relaxed 28 defect structures with PBEsol, and then, with r²SCAN, the best at each charge that the defect held. A relaxation stops, often at its first step in the second functional, once it is predicted to gain under 4 meV more in the first or 8 meV in the second, and that gain is counted. One that runs out of steps may have up to 50 meV left. The size correction (after Kumagai and Oba) uses a static permittivity of 12 to 21 by axis. Of two sites it is on the one that is lowest at a charge of 0, by 1.21 eV in PBEsol. Its other charges were started only there, and on another site its levels may differ.", "The study in r²SCAN has these doubts. A hole traps itself beside it by 0.65 eV, and in the perfect crystal by at least 0.58 eV, so the defect hardly binds it, and the energy and levels at a charge of +1 aren't counted. Whether a charge more positive than 0 is stable isn't known, since that turns on an energy that this method can't give. The hybrid ran only on its structures, so a level beside a charge of +1 isn't settled here either.", "As the Fermi level rises through the gap, the defect's charge seems to go from +2 to +1, then 0, then −1. (+2/+1) isn't settled, and came out 0.43 eV above the valence-band top and 1.83 eV below the conduction-band bottom. (+1/0) isn't settled, and came out 0.69 eV above the valence-band top and 1.57 eV below the conduction-band bottom. (0/−1) lies 1.21 eV above the valence-band top and 1.05 eV below the conduction-band bottom.", "Counting from the valence-band top, the study from r²SCAN's energies, in the same gap, has (+2/+1) unsettled at 0.38 eV; (+1/0) at 0.65 eV; (0/−1) at 2.07 eV. That study's energy at a charge of +1 isn't plain r²SCAN's, whose self-interaction tends to spread a carrier. The trapped hole's energy is taken from its orbital, as calculated in the same structure without that carrier. Not all of that study's levels are settled.", "At a charge of 0, it has 4 O at 1.80 to 1.93 Å, where Y had 7 O at 2.20 to 2.47 Å (of which 3 O are now 3.04 to 3.27 Å away), and lies 0.8 Å off the site. At a charge of −1, with one unpaired electron and 63% of the atoms' spin on one Cu, it has 4 O at 1.79 to 1.90 Å, where Y had 7 O at 2.20 to 2.47 Å (of which 3 O are now 3.04 to 3.30 Å away), and lies 0.9 Å off the site. At a charge of +1, with one unpaired electron and 79% of the atoms' spin on two O, it has 4 O at 1.80 to 1.92 Å, where Y had 7 O at 2.20 to 2.47 Å (of which 3 O are now 3.05 to 3.28 Å away), and lies 0.9 Å off the site. At a charge of +2, with two unpaired electrons and 47% of the atoms' spin on one Cu, it has 6 O at 1.96 to 2.29 Å, where Y had 7 O at 2.20 to 2.47 Å (of which 1 O is now 2.66 Å away), and lies 0.4 Å off the site, and one O atom has moved 1.1 Å towards the defect's site, and two O have formed a bond of 1.49 Å.", "At a charge of −1, HSE06 leaves a force of 0.8 eV/Å, net of any in the perfect cell, on an atom, so that state might gain up to some tenths of an eV by relaxing. With self-interaction taken out, the study in r²SCAN traps a hole 0.65 eV from the valence-band top, at a charge of +1. Methods can differ by half an eV or more on such a carrier, even on one structure.", "In the study in r²SCAN, the last electron at a charge of −1 is bound hardly more deeply, if at all, than one that traps itself in the perfect crystal, which gains at least 0.42 eV with its self-interaction avoided. So it may belong or pass to the host, and that charge may not be stable."]}, "run_times": {"this_property": ["Our DFT code, r²SCAN single point (10 atoms, 84 k-points): 9 s on 4 vCPUs (AMD EPYC).", "Our DFT code, HSE06 single point with band energies (10 atoms, 128 k-points, bands at 1 k-point): 2.6 min on 16 vCPUs (AMD EPYC).", "Our DFT code, r²SCAN single point with band energies (10 atoms, 144 k-points, bands at 4 k-points): 10 s on 4 vCPUs (AMD EPYC).", "Our DFT code, r²SCAN DFPT Γ-point phonons, permittivity and Born charges with their ground state (10 atoms, 192 k-points, further k-points of its own for the field's response): 38 s on 16 vCPUs (Intel Xeon).", "pydefect, finite-size charge corrections, 44 runs: 2 to 4 s each on 4 vCPUs, summing to 1.8 min.", "Its runs, timed or not, include those on the perfect crystal, and the semilocal search for the defect's structures."]}}